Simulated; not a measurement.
{"formula": "LaCo2SnN", "space_group": "Cmcm", "property": "band gap", "method": {"name": "HSE06, without phonons or spin–orbit coupling", "program": "dft", "known_error": "In our tests HSE06 left no gap in two magnets that are measured to have one of about 1 eV or more."}, "notes": ["The calculation keeps the crystal's symmetry, so it could miss a gap that needs orbitals or charges to order, or atoms to pair.", "The remaining notes are on the crystal's structure and ground state.", "r²SCAN can give a metal moments that are too large, or that the real one lacks, and can choose the wrong order.", "r²SCAN puts the magnetic metals Cr, Fe and Co too low in energy beside many of their compounds, so this crystal's energy above the hull may be too high."], "values": {"band_gap_eV": 0.0}, "structure": {"cell": {"a": 4.048, "b": 11.722, "c": 6.971}, "sites": [["La", "4c", 0, 0.4464, 0.25], ["Co", "8f", 0, 0.1462, 0.0587], ["Sn", "4c", 0, 0.7263, 0.25], ["N", "4a", 0, 0, 0]], "relaxed_in": "r²SCAN", "starting_structure": "a calculated one from the Alexandria database"}, "ground_state": {"method": "r²SCAN", "program": "dft", "energy_above_hull_meV_per_atom": 105, "band_gap_eV": 0.0, "band_gap_with_spin_orbit_eV": 0.0, "magnetic_order": "antiferromagnetic"}, "run_times": {"this_property": ["HSE06 single point with band energies (20 atoms, 48 k-points, bands at 6 k-points, spin-polarised): 2.1 min on 16 vCPUs (AMD EPYC).", "HSE06 single point with band energies (20 atoms, 48 k-points, bands at 6 k-points, spin-polarised): 2.2 min on 32 vCPUs (AMD EPYC).", "PBEsol+U single point, 3 runs (20 atoms, 8 k-points, spin-polarised): 10 to 17 s each on 4 vCPUs (AMD EPYC), summing to 39 s.", "PBEsol+U search for the lowest filling of the orbitals (20 atoms, 8 k-points, spin-polarised, light settings): 8.0 min on 4 vCPUs (AMD EPYC).", "Together these used 2.3 vCPU-hours."]}}